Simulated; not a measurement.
{"formula": "K2Zn5As4", "space_group": "Cmcm", "property": "refractive index and optical absorption", "method": {"name": "r²SCAN by independent particles, moved to HSE06's gap, without excitons, local fields, phonons or spin–orbit coupling", "program": "dft", "known_error": "In our tests on 54 crystals with direct gaps over 1.2 eV, it missed the refractive index measured below the gap by 3% on average, while Abbe numbers were about a quarter too high, and absorption near the edge was often only half the measured."}, "notes": ["The onsets share the error of HSE06's gap. In our tests on 150 semiconductors to which it gave 1 to 4 eV, HSE06 missed the measured gap by 0.3 eV on average, and was up to about 1 eV too narrow in ionic ones.", "Coordinates of k are in the reciprocal axes of the conventional cell."], "caution": "Some of these results are doubtful; see the notes after them.", "structure": {"cell": {"a": 11.55, "b": 7.048, "c": 11.606}, "sites": [["K", "8e", 0.2146, 0, 0], ["Zn", "4c", 0, 0.0088, 0.25], ["Zn", "8f", 0, 0.3455, 0.6081], ["Zn", "8g", 0.1436, 0.3889, 0.25], ["As", "8f", 0, 0.2774, 0.0988], ["As", "8g", 0.158, 0.7592, 0.25]], "relaxed_in": "r²SCAN", "starting_structure": "a measured one from the Crystallography Open Database"}, "values": {"refractive_index_at_long_wavelengths": 3.34, "electronic_permittivity": 11.2, "refractive_index_at_589_nm": 4.21, "refractive_index_at_589_nm_by_polarisation": {"along a": 4.29, "along b": 4.27, "along c": 4.08}, "birefringence_at_long_wavelengths": 0.096, "birefringence_at_589_nm": 0.216, "abbe_number": null, "onset_of_direct_absorption_at_1_per_μm_eV": 1.51, "onset_above_band_gap_eV": 0.43, "onset_of_direct_absorption_at_10_per_μm_eV": 2.03, "direct_absorption_at_589_nm_per_μm": 14, "efficiency_of_an_ideal_solar_cell_0.5_μm_thick_by_direct_absorption_percent": 20.5}, "ground_state": {"method": "r²SCAN", "program": "dft", "energy_above_hull_meV_per_atom": 2, "magnetic_order": "none"}, "notes_on_the_results": {"notes": ["Every transition is moved up by 0.35 eV, which makes the least direct gap 1.40 eV, as in HSE06. The band gap in HSE06 is 1.07 eV, and without phonons nothing is absorbed between the two.", "The transition across r²SCAN's least direct gap, at a point near k = (1, 0.25, 0), is forbidden or nearly so: its Kane energy 2|p|²/m is under 0.01 eV. The first transition at that point whose mean Kane energy is 1 eV or more lies 0.10 eV higher.", "The polarisations' onsets lie close together: their spread, from where one reaches 1 per μm to where all do, is 0.04 eV.", "Up to 8 eV, the mean ε₂, smoothed by 0.1 eV, has a peak of 19 at 3.9 eV.", "Light of 589 nm lies above the direct gap, so the index there is the real part of a complex one, which we haven't tested and which can change fast with the wavelength. The mean index rises by 0.1474 from 656 to 486 nm, for an Abbe number of 21.8, which doesn't count, since the crystal absorbs at or near those wavelengths.", "Sunlight (AM1.5G) offers 44.7 mA/cm² above the band gap of 1.07 eV, of which a film 500 nm thick on a mirror, with no reflection at its front, absorbs 28.9 by direct transitions. With only the radiative loss of a perfect absorber with that gap, a film's efficiency would be 20.5%. With so indirect a gap a real film also absorbs with a phonon's help, as silicon does, and could be far more efficient.", "Spin–orbit coupling, which is left out, narrows the band gap by 0.05 eV, and may move the onsets by as much.", "The remaining notes are on the crystal's structure and ground state.", "At its size, the gap in r²SCAN is typically 20 to 40% too narrow, by our tests, and can be under half the real one."]}, "run_times": {"this_property": ["HSE06 single point with band energies (22 atoms, 32 k-points, bands at 5 k-points): 38 s on 32 vCPUs (AMD EPYC).", "r²SCAN single point with independent-particle optics (22 atoms, 81 k-points, 227 bands, k·p interpolation between the k-points): 3.4 min on 4 vCPUs (AMD EPYC).", "r²SCAN single point with independent-particle optics (22 atoms, 81 k-points, 1 k-point for the optics, 32 empty bands): 63 s on 4 vCPUs (AMD EPYC).", "Together these used 38 vCPU-minutes."]}}